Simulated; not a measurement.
{"material": "ErBi on ZnO(000-1)", "family": "contacts to zinc oxide and gallium oxide", "design": {"semiconductor": "ZnO", "face": "(000-1)", "contact": "ErBi"}, "name": "ErBi on ZnO(000-1)", "semiconductor": "ZnO", "semiconductor_face": "(000-1)", "contact": "ErBi", "contact_structure": "relaxed from COD 1539423", "contact_space_group": "Fm-3m", "spin": "none, so any magnetic order is left out", "terminating_element": null, "segregated_element": null, "method": "Periodic cells of alternating semiconductor and contact, each with two interfaces and its own orientation of the contact, which takes the strain. The learned potential PET-MAD chose each cell's endings and arrangement. Our DFT code then relaxed all but the semiconductor's middle in r²SCAN (PAW, 480 eV). That build's own runs of the bulk crystals set its energies and levels against tables of the crystals' lattices, energies of formation and HSE06 band edges. A barrier joins r²SCAN's Fermi level to the bulk's HSE06 band edges through the electrostatic potential in that middle, with spin–orbit coupling in the valence edge. It is the named face's, and the interface energy is the mean of that face's and the opposite one's. The interface energy is against the bulk semiconductor and the strained contact, whose strain energy is the learned potential's, at the chemical potentials given, which are in the middle of any range that is left free, and against the pure element for any added atoms. That with no reservoir has each cell at the potentials that favour it least, of those that the two crystals allow. A relaxation has settled once its forces are under 0.12 eV/Å and the next step promises under 0.03 eV, or once they are under 0.35 eV/Å and two steps have gained under 0.03 eV.", "check_against_measurements": {"summary": "This method failed its comparison with measurements on such contacts. Against published electron barriers of 28 contacts on ZnO and β-Ga₂O₃, it was 0.57 eV off (root mean square), and 0.28 eV too low on average. The difference between two contacts was 0.75 eV off, which is worse than the 0.25 eV of predicting none, as it makes barriers vary with the metal far more than measured ones do. Compounds and interface energies are unchecked. That comparison came before the search was made to favour stoichiometric faces, and a rerun of most of its cases was still worse than predicting none. The calculated gaps of ZnO and β-Ga₂O₃ are only 2.50 and 4.19 eV, against a measured 3.35 (as quoted in Allen's thesis, University of Canterbury, 2008) and 4.88 (as quoted by Mock et al., Physical Review B 96, 245205, 2017), so hole barriers are probably too low. So these values are this method's, and aren't known to be a real contact's.", "properties": {}}, "notes": ["on this polar face the barrier is rough, as the potential's slope in the semiconductor's middle is followed in a straight line to the face", "the 4f electrons of Er are held in the core, as for a trivalent atom", "every interface is clean and at 0 K; the search lets the outer 3 to 4 Å of each crystal mix, which for a reactive metal can take up most or all of the contact, as that may be only 11 Å thick", "the search is short and can miss the lowest arrangement, and the barriers have no image lowering or band bending", "the k-mesh is shifted to leave out the zone's centre, so states at a band's very edge aren't sampled; a negative barrier means that the Fermi level lies in the band, and its size is rough", "VASP supplied the band edges' small steps from the k-mesh to the true extrema, and the spin–orbit shift", "the learned potential was given Y in place of Er", "in choosing the cells, any more or less O than a stoichiometric face has was priced at whichever end of the semiconductor's range of chemical potentials favours it least", "the search could add or remove outer atoms, so the element that meets the contact needn't be the one that usually ends this face"], "caution": "Some of these results are doubtful; see the notes after them.", "electron_barrier_eV": null, "hole_barrier_eV": null, "hse06_band_gap_eV": 2.5, "interface_energy_J_per_m2": -2.7, "interface_energy_with_no_reservoir_J_per_m2": -0.54, "values_are": "means over the cells", "cells_without_a_result": 0, "barrier_standard_error_eV": null, "barrier_standard_error_is": null, "chemical_potentials_against_the_elements_eV": {"Zn": -1.64, "O": -1.64, "Er": -1.04, "Bi": -1.04}, "cells": [{"contact_face": "(111)", "contact_strains_percent": [-3.1, -3.1], "area_angstrom2": 63.6, "formula": "Bi12Er19O61Zn55", "electron_barrier_eV": null, "hole_barrier_eV": null, "interface_energy_J_per_m2": -2.7, "rough_electron_barrier_at_the_opposite_face_eV": null, "depth_of_the_deepest_atom_whose_bonding_differs_from_the_bulks_angstrom": 5.5, "k_mesh": [4, 4, 1], "largest_force_eV_per_angstrom": 0.106, "relaxation_settled": true, "thickest_mixed_layer_angstrom": 2.0, "contact_atoms": 31, "contact_atoms_over_3.6_angstrom_from_the_semiconductors": 16, "structure_from_the_learned_potential": {"lattice_angstrom": [[6.478, 5.61, 0.0], [-8.097, 2.805, 0.0], [-1.298, 3.362, 36.428]], "species": ["Bi", "Bi", "Bi", "Bi", "Er", "Er", "Er", "Er", "O", "O", "O", "O", "O", "O", "O", "Er", "Zn", "Er", "Zn", "O", "O", "O", "O", "Zn", "O", "Zn", "Zn", "Zn", "Zn", "Zn", "Zn", "Zn", "Zn", "Zn", "Zn", "Zn", "O", "O", "O", "O", "O", "O", "O", "Zn", "Zn", "Zn", "Zn", "Zn", "Zn", "Zn", "O", "O", "O", "O", "O", "O", "O", "Zn", "Zn", "Zn", "Zn", "Zn", "Zn", "Zn", "O", "O", "O", "O", "O", "O", "O", "Zn", "Zn", "Zn", "Zn", "Zn", "Zn", "Zn", "O", "O", "O", "O", "O", "O", "O", "Zn", "Zn", "Zn", "Zn", "Zn", "Zn", "Zn", "O", "O", "O", "O", "O", "O", "O", "Zn", "Zn", "Zn", "Zn", "Zn", "Zn", "Zn", "O", "O", "O", "O", "O", "O", "O", "Zn", "Zn", "Zn", "Zn", "Zn", "Zn", "Er", "O", "O", "O", "O", "O", "O", "O", "Er", "Er", "Er", "Er", "Bi", "Bi", "Bi", "Bi", "Er", "Er", "Er", "Er", "Bi", "Bi", "Bi", "Bi", "Er", "Er", "Er", "Er"], "cartesian_positions_angstrom": [[3.6, 5.243, -14.13], [0.264, 2.505, -14.008], [-0.528, 6.704, -13.698], [-3.71, 3.771, -13.807], [-3.382, 6.251, -11.726], [1.788, 1.08, -11.667], [2.345, 6.462, -11.574], [-0.89, 3.569, -11.25], [0.886, 5.045, -10.559], [-5.503, 2.263, -10.435], [3.684, 4.979, -10.553], [-4.82, 5.044, -10.639], [-1.865, 5.393, -10.487], [0.561, 2.248, -10.278], [-2.548, 2.168, -10.554], [2.147, 3.713, -9.388], [-3.979, 3.385, -9.533], [-0.392, 6.488, -9.347], [-1.878, 0.748, -9.388], [-0.318, -0.276, -8.722], [0.413, 5.296, -7.656], [3.453, 5.443, -7.743], [-5.73, 2.401, -7.413], [-7.018, 3.693, -8.056], [1.353, 2.656, -7.512], [-2.824, 4.278, -7.746], [-0.453, 3.51, -7.58], [4.994, 4.084, -7.67], [1.985, 6.603, -7.545], [-4.952, 2.836, -5.588], [-3.235, 5.594, -5.611], [-1.724, 2.839, -5.65], [0.019, 5.603, -5.623], [0.005, -0.002, -5.238], [1.614, 2.852, -5.539], [3.322, 5.542, -5.53], [-6.508, 3.796, -4.904], [3.251, 3.715, -4.918], [-3.333, 3.739, -4.933], [-1.569, 6.533, -4.93], [-1.617, 0.974, -4.96], [-0.032, 3.751, -4.922], [1.679, 6.517, -5.015], [-6.478, 3.74, -2.929], [3.239, 3.74, -2.929], [-3.239, 3.74, -2.929], [-1.619, 6.545, -2.929], [-1.619, 0.935, -2.929], [0.0, 3.74, -2.929], [1.619, 6.545, -2.929], [-4.858, 2.805, -2.296], [-3.239, 5.61, -2.296], [-1.619, 2.805, -2.296], [0.0, 5.61, -2.296], [0.0, 0.0, -2.296], [1.619, 2.805, -2.296], [3.239, 5.61, -2.296], [-4.858, 2.805, -0.316], [-3.239, 5.61, -0.316], [-1.619, 2.805, -0.316], [0.0, 5.61, -0.316], [0.0, 0.0, -0.316], [1.619, 2.805, -0.316], [3.239, 5.61, -0.316], [-6.478, 3.74, 0.316], [3.239, 3.74, 0.316], [-3.239, 3.74, 0.316], [-1.619, 6.545, 0.316], [-1.619, 0.935, 0.316], [0.0, 3.74, 0.316], [1.619, 6.545, 0.316], [-6.478, 3.74, 2.296], [3.239, 3.74, 2.296], [-3.239, 3.74, 2.296], [-1.619, 6.545, 2.296], [-1.619, 0.935, 2.296], [0.0, 3.74, 2.296], [1.619, 6.545, 2.296], [-4.858, 2.805, 2.929], [-3.239, 5.61, 2.929], [-1.619, 2.805, 2.929], [0.0, 5.61, 2.929], [0.0, 0.0, 2.929], [1.619, 2.805, 2.929], [3.239, 5.61, 2.929], [-4.866, 2.789, 4.897], [-3.247, 5.616, 4.888], [-1.622, 2.797, 4.907], [0.01, 5.616, 4.892], [0.002, -0.013, 4.898], [1.624, 2.802, 4.896], [3.233, 5.608, 4.907], [-6.479, 3.738, 5.537], [3.24, 3.736, 5.562], [-3.251, 3.749, 5.527], [-1.62, 6.528, 5.559], [-1.612, 0.921, 5.531], [0.004, 3.749, 5.521], [1.617, 6.54, 5.58], [-1.623, 6.461, 7.5], [-6.469, 3.754, 7.491], [0.013, 3.768, 7.471], [-3.317, 3.766, 7.47], [-1.586, 0.88, 7.496], [3.228, 3.738, 7.522], [1.625, 6.549, 7.552], [-1.626, 2.79, 7.989], [3.276, 5.614, 8.161], [1.598, 2.805, 8.159], [-1.581, 8.355, 8.158], [-4.892, 2.806, 8.19], [-3.256, 5.639, 8.277], [-0.01, 5.605, 8.279], [-1.98, 3.088, 9.83], [1.488, 3.032, 10.13], [3.144, 5.28, 10.13], [0.659, 5.268, 10.151], [-4.575, 3.003, 10.216], [-3.331, 5.248, 10.239], [-1.224, 8.002, 10.281], [-6.406, 4.054, 10.856], [0.732, 7.081, 10.901], [-0.432, 3.562, 10.902], [4.863, 5.805, 10.976], [-1.91, 6.044, 11.531], [3.468, 3.28, 11.557], [-4.029, 3.164, 12.464], [-1.864, 3.956, 12.567], [4.837, 4.542, 12.746], [-5.618, 4.658, 12.842], [1.576, 6.836, 12.888], [0.686, 4.044, 14.595], [-6.898, 2.517, 14.761], [-2.511, 1.208, 14.834], [-3.424, 5.317, 15.061], [-0.922, 5.786, 16.732], [3.005, 4.498, 16.713], [-4.291, 2.94, 16.753], [-0.158, 1.718, 16.685], [1.425, 6.29, 18.742], [5.504, 4.917, 18.574], [-1.821, 3.479, 18.656], [2.241, 2.122, 18.614], [-3.444, 5.416, 20.52], [0.614, 3.921, 20.626], [-6.728, 2.65, 20.573], [-2.53, 1.096, 20.598]]}, "structure_relaxed_in_r2scan": {"lattice_angstrom": [[6.478, 5.61, 0.0], [-8.097, 2.805, 0.0], [-1.235, 3.406, 35.822]], "species": ["Bi", "Bi", "Bi", "Bi", "Er", "Er", "Er", "Er", "O", "O", "O", "O", "O", "O", "O", "Er", "Zn", "Er", "Zn", "O", "O", "O", "O", "Zn", "O", "Zn", "Zn", "Zn", "Zn", "Zn", "Zn", "Zn", "Zn", "Zn", "Zn", "Zn", "O", "O", "O", "O", "O", "O", "O", "Zn", "Zn", "Zn", "Zn", "Zn", "Zn", "Zn", "O", "O", "O", "O", "O", "O", "O", "Zn", "Zn", "Zn", "Zn", "Zn", "Zn", "Zn", "O", "O", "O", "O", "O", "O", "O", "Zn", "Zn", "Zn", "Zn", "Zn", "Zn", "Zn", "O", "O", "O", "O", "O", "O", "O", "Zn", "Zn", "Zn", "Zn", "Zn", "Zn", "Zn", "O", "O", "O", "O", "O", "O", "O", "Zn", "Zn", "Zn", "Zn", "Zn", "Zn", "Zn", "O", "O", "O", "O", "O", "O", "O", "Zn", "Zn", "Zn", "Zn", "Zn", "Zn", "Er", "O", "O", "O", "O", "O", "O", "O", "Er", "Er", "Er", "Er", "Bi", "Bi", "Bi", "Bi", "Er", "Er", "Er", "Er", "Bi", "Bi", "Bi", "Bi", "Er", "Er", "Er", "Er"], "cartesian_positions_angstrom": [[3.544, 5.226, -13.888], [0.212, 2.474, -13.814], [-0.63, 6.714, -13.393], [-3.803, 3.814, -13.515], [-3.453, 6.304, -11.452], [1.714, 1.176, -11.452], [2.332, 6.549, -11.448], [-0.896, 3.768, -11.24], [0.905, 5.096, -10.465], [-5.542, 2.327, -10.321], [3.743, 5.142, -10.365], [-4.964, 5.192, -10.344], [-1.937, 5.408, -10.223], [0.239, 2.188, -10.212], [-2.575, 2.351, -10.597], [2.126, 4.035, -9.046], [-3.979, 3.515, -9.646], [-0.326, 6.479, -9.184], [-1.381, 0.966, -9.796], [-0.24, -0.26, -8.683], [0.402, 5.051, -7.74], [3.299, 5.473, -7.608], [-5.764, 2.109, -7.33], [-6.855, 3.569, -7.899], [1.405, 2.559, -7.481], [-2.769, 4.2, -7.695], [-0.446, 3.324, -7.544], [4.954, 4.273, -7.677], [2.663, 7.367, -7.834], [-4.976, 2.714, -5.542], [-3.226, 5.603, -5.631], [-1.704, 2.81, -5.558], [0.093, 5.602, -5.797], [-0.045, -0.061, -5.235], [1.623, 2.814, -5.502], [3.217, 5.535, -5.601], [-6.532, 3.73, -4.906], [3.26, 3.691, -4.91], [-3.362, 3.725, -4.947], [-1.54, 6.47, -4.95], [-1.657, 0.926, -4.937], [-0.02, 3.745, -4.924], [1.643, 6.466, -4.908], [-6.478, 3.74, -2.929], [3.239, 3.74, -2.929], [-3.239, 3.74, -2.929], [-1.619, 6.545, -2.929], [-1.619, 0.935, -2.929], [0.0, 3.74, -2.929], [1.619, 6.545, -2.929], [-4.858, 2.805, -2.296], [-3.239, 5.61, -2.296], [-1.619, 2.805, -2.296], [0.0, 5.61, -2.296], [0.0, 0.0, -2.296], [1.619, 2.805, -2.296], [3.239, 5.61, -2.296], [-4.858, 2.805, -0.316], [-3.239, 5.61, -0.316], [-1.619, 2.805, -0.316], [0.0, 5.61, -0.316], [0.0, 0.0, -0.316], [1.619, 2.805, -0.316], [3.239, 5.61, -0.316], [-6.478, 3.74, 0.316], [3.239, 3.74, 0.316], [-3.239, 3.74, 0.316], [-1.619, 6.545, 0.316], [-1.619, 0.935, 0.316], [0.0, 3.74, 0.316], [1.619, 6.545, 0.316], [-6.478, 3.74, 2.296], [3.239, 3.74, 2.296], [-3.239, 3.74, 2.296], [-1.619, 6.545, 2.296], [-1.619, 0.935, 2.296], [0.0, 3.74, 2.296], [1.619, 6.545, 2.296], [-4.858, 2.805, 2.929], [-3.239, 5.61, 2.929], [-1.619, 2.805, 2.929], [0.0, 5.61, 2.929], [0.0, 0.0, 2.929], [1.619, 2.805, 2.929], [3.239, 5.61, 2.929], [-4.866, 2.781, 4.903], [-3.242, 5.608, 4.891], [-1.622, 2.785, 4.916], [0.017, 5.612, 4.897], [0.002, -0.018, 4.899], [1.623, 2.791, 4.899], [3.239, 5.603, 4.915], [-6.481, 3.726, 5.545], [3.24, 3.725, 5.55], [-3.252, 3.741, 5.527], [-1.617, 6.523, 5.557], [-1.606, 0.91, 5.548], [0.004, 3.742, 5.512], [1.623, 6.534, 5.587], [-1.616, 6.47, 7.507], [-6.469, 3.734, 7.512], [0.013, 3.763, 7.472], [-3.312, 3.746, 7.478], [-1.577, 0.861, 7.533], [3.219, 3.725, 7.52], [1.638, 6.535, 7.58], [-1.616, 2.776, 7.982], [3.281, 5.583, 8.162], [1.591, 2.79, 8.142], [-1.567, 8.337, 8.213], [-4.887, 2.796, 8.196], [-3.254, 5.629, 8.246], [-0.008, 5.594, 8.249], [-2.022, 3.128, 9.816], [1.431, 3.046, 10.126], [3.128, 5.229, 10.156], [0.624, 5.298, 10.161], [-4.602, 3.026, 10.242], [-3.316, 5.294, 10.218], [-1.236, 8.027, 10.329], [-6.437, 4.075, 10.836], [0.694, 7.09, 10.903], [-0.471, 3.597, 10.872], [4.849, 5.78, 10.931], [-1.929, 6.062, 11.516], [3.444, 3.314, 11.485], [-4.051, 3.193, 12.349], [-1.863, 3.999, 12.549], [4.804, 4.543, 12.69], [-5.593, 4.672, 12.785], [1.586, 6.881, 12.859], [0.717, 4.088, 14.434], [-6.918, 2.553, 14.643], [-2.481, 1.287, 14.685], [-3.433, 5.334, 14.962], [-0.924, 5.806, 16.547], [3.025, 4.568, 16.506], [-4.298, 2.975, 16.595], [-0.145, 1.784, 16.493], [1.409, 6.32, 18.507], [5.515, 4.959, 18.346], [-1.826, 3.511, 18.431], [2.241, 2.167, 18.39], [-3.467, 5.463, 20.254], [0.606, 3.948, 20.351], [-6.74, 2.702, 20.323], [-2.555, 1.118, 20.309]]}}], "notes_on_the_results": {"why_null": "Values of electron_barrier_eV, hole_barrier_eV, barrier_standard_error_eV, barrier_standard_error_is and rough_electron_barrier_at_the_opposite_face_eV that aren't known to be sound are left out.", "notes": ["in cell 1 one or more of the contact's atoms have at least four O neighbours, as in their oxide, which the mixed layer's thickness can miss; the barrier is that of this reacted interface", "in cell 1 the two interfaces together hold much more O than the semiconductor's formula gives, as the search could add and remove atoms; a real contact with less O to draw on could have another barrier", "in its cell the two crystals have mixed, so the interface isn't abrupt: the barrier there is that of the mixed layer found, and not of the contact's own crystal and face, and the interface energy includes the heat of that reaction, as far as this thin cell and short search let it go", "the search could add or remove atoms at the chemical potentials given, as if from a reservoir, and the interface energy includes what that gained; had the two crystals been their only source, with pure elements left over, the same cells would give −0.54 J/m², or less if those elements reacted in turn", "the bulk lattices, and any relaxation that isn't's, with its printed forces, are from older builds, which hold a lanthanide's 4f shell in the core by other PAW files: pslibrary's, with an added f projector"]}, "run_times": ["structure search with the learned potential PET-MAD (147 atoms): 649 s on 16 vCPUs (Intel Xeon).", "r²SCAN relaxation in our DFT code (147 atoms): 313 s on 16 vCPUs (Intel Xeon).", "r²SCAN single point of a contact's cell in our DFT code (147 atoms): 57 s on 32 vCPUs (AMD EPYC).", "r²SCAN single point of the bulk semiconductor in our DFT code (4 atoms): 3 s on 16 vCPUs (AMD EPYC).", "r²SCAN single points of the bulk references in our DFT code, 6 runs (2 to 4 atoms): 3 to 8 s each on 8 vCPUs (AMD EPYC, Intel Xeon)."]}